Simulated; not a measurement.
{"formula": "MgTiMoO6", "space_group": "P4_2nm", "property": "relaxed structure and formation energy", "method": {"name": "r²SCAN", "program": "dft", "known_error": "On oxides and halides in our tests, it missed measured formation enthalpies by 0.07 eV per atom and volumes by 1% on average. Its competing phases and elements may have used any of our builds. Put on one zero, their energies agreed within 0.13 meV per atom in nine of ten, but about one magnetic run in fifty ended in another state."}, "notes": ["A learned potential took the relaxation's first steps, and DFT finished it. No distortion of lower symmetry was looked for, except any that an order of spins or orbitals brings, so the crystal may be unstable against one.", "The hull is built from a list of measured and predicted phases of these elements, in the same method. Most of those were relaxed by a learned potential and then loosely by DFT, which in a few left the potential's cell as it was.", "In our tests the cohesive energies of 22 transition metals missed by 0.4 eV per atom on average, and a compound carries its elements' errors in proportion.", "A label such as O1 counts that element's sites, in the structure's order.", "The formation energy is relative to hcp Mg, ω-Ti (lower in r²SCAN than its usual form), bcc Mo and O₂ molecules.", "Our list of phases has no other structure of this formula, so none was compared.", "The gap in r²SCAN is typically 20 to 30% too narrow, by our tests."], "values": {"formation_energy_eV_per_atom": -2.692, "energy_above_hull_meV_per_atom": 78, "cohesive_energy_eV_per_atom": 5.92, "band_gap_eV": 1.68, "gap_is_direct": false, "least_direct_gap_eV": 1.71, "density_g_per_cm3": 4.55, "volume_Å3_per_atom": 10.71, "magnetic_order": "none", "dimensions_of_bonding": 3, "is_polar": true, "nearest_neighbours_Å": {"Mo–O": 1.89, "Ti–O": 1.94, "Mg–O": 2.05}, "neighbours": {"Mg": "6 O (2 at 2.05, 2 at 2.07 and 2 at 2.10 Å) [MgO₆ octahedron, angles 78 to 100°]", "Ti": "6 O (2 at 1.94, 2 at 1.96 and 2 at 1.97 Å) [TiO₆ octahedron, angles 78 to 97°]", "Mo": "6 O (2 at 1.89, 2 at 1.92 and 2 at 1.93 Å) [MoO₆ octahedron, angles 80 to 95°]", "O1": "1 Mo at 1.92 Å, 1 Ti at 1.96 Å and 1 Mg at 2.05 Å", "O2": "1 Mo at 1.89 Å, 1 Ti at 1.97 Å and 1 Mg at 2.10 Å", "O3": "1 Mo at 1.93 Å, 1 Ti at 1.94 Å and 1 Mg at 2.07 Å"}, "shortest_distances_of_other_pairs_Å": {"Mg–Ti": 2.94, "Mg–Mo": 2.97, "Ti–Mo": 3.0}, "lowest_mixture_of_other_formulas": [{"formula": "MgMoO4", "space_group": "C2/m", "share_of_atoms": 0.667, "formation_energy_eV_per_atom": -2.492, "structure_is_from": "the Materials Project"}, {"formula": "TiO2", "space_group": "I4_1/amd", "share_of_atoms": 0.333, "formation_energy_eV_per_atom": -3.326, "structure_is_from": "the Materials Project"}], "energy_above_that_mixture_meV_per_atom": 78}, "structure": {"cell": {"a": 4.651, "c": 8.913}, "sites": [["Mg", "2a", 0, 0, 0], ["Ti", "2a", 0, 0, 0.3303], ["Mo", "2a", 0, 0, 0.6665], ["O", "4c", 0.1876, 0.1876, 0.5017], ["O", "4c", 0.2017, 0.2017, 0.8175], ["O", "4c", 0.2065, 0.2065, 0.1747]], "relaxed_in": "r²SCAN", "before_relaxation": {"source": "a calculated one from the Alexandria database", "space_group": "P4_2nm", "cell": {"a": 4.714, "c": 9.024}, "sites": [["Mg", "2a", 0, 0, 0], ["Ti", "2a", 0, 0, 0.3293], ["Mo", "2a", 0, 0, 0.6662], ["O", "4c", 0.1876, 0.1876, 0.5011], ["O", "4c", 0.202, 0.202, 0.8185], ["O", "4c", 0.2051, 0.2051, 0.1753]]}}, "notes_on_the_results": {"notes": ["Through its 6 O, Mg shares edges with 1 Ti and 1 Mo, and corners with 4 Ti and 4 Mo. Through its 6 O, Ti shares edges with 1 Mg and 1 Mo, and corners with 4 Mg and 4 Mo. Through its 6 O, Mo shares edges with 1 Mg and 1 Ti, and corners with 4 Mg and 4 Ti.", "The TiO₂ in the mixture lies 14 meV per atom below its usual form, which is in space group P4_2/mnm (COD 9001681).", "No moments survive from a start with parallel spins.", "The band gap is indirect, from Γ to a point near k = (0.25, 0, 0). The least direct gap lies at Γ. Here k is in the reciprocal axes of the conventional cell."]}, "run_times": {"relaxation_and_ground_state": ["The learned potential PET-MAD, first guess at the structure, which DFT may not use (18 atoms): 14 s on 4 vCPUs (AMD EPYC).", "r²SCAN single point, 2 runs (18 atoms): 17 s (192 k-points) and 18 s (75 k-points, spin-polarised) on 4 vCPUs (AMD EPYC).", "r²SCAN relaxation (18 atoms, 75 k-points, 7 steps): 19 s on 4 vCPUs (AMD EPYC).", "r²SCAN single point with band energies (18 atoms, 75 k-points, bands at 59 k-points): 8 s on 16 vCPUs (AMD EPYC).", "r²SCAN single point with band energies (18 atoms, 75 k-points, bands at 10 k-points): 12 s on 4 vCPUs (AMD EPYC).", "Together these used 7.5 vCPU-minutes."]}}